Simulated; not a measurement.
{"formula": "YCuSb2", "space_group": "P4/nmm", "property": "plasma frequency and Fermi velocity", "method": {"name": "r²SCAN", "program": "The DFT code and BoltzTraP2 26.3.1", "known_error": "In our tests on 28 metals, its plasma frequencies missed the measured ones by 13% in the median and were mostly too high, most of all in the magnets Fe and FeSn, at 1.7 and 2.6 times the measured."}, "notes": ["BoltzTraP2 interpolated the bands from 1792 irreducible k-points. The sums over the Fermi surface are at 300 K, without spin–orbit coupling. The plasma frequency is Drude's, unscreened. All electrons are taken to have one mean free path λ, which isn't calculated. Correlations that make electrons heavier are left out."], "values": {"plasma_frequency_eV": 5.04, "rms_fermi_velocity_1e5_m_per_s": 8.61, "resistivity_times_mean_free_path_1e-16_ohm_m2": 19.8, "lowest_plasma_frequency_eV": 2.16, "highest_plasma_frequency_eV": 5.98, "resistivity_times_mean_free_path_along_best_axis_1e-16_ohm_m2": 14.7, "resistivity_times_mean_free_path_along_worst_axis_1e-16_ohm_m2": 64.3}, "structure": {"origin_choice": 2, "cell": {"a": 4.256, "c": 10.101}, "sites": [["Y", "2c", 0.25, 0.25, 0.2522], ["Cu", "2a", 0.75, 0.25, 0], ["Sb", "2b", 0.75, 0.25, 0.5], ["Sb", "2c", 0.25, 0.25, 0.8426]], "relaxed_in": "r²SCAN", "starting_structure": "a calculated one from the Materials Project"}, "ground_state": {"method": "r²SCAN", "program": "dft", "energy_above_hull_meV_per_atom": 0, "magnetic_order": "none"}, "notes_on_the_results": {"notes": ["The plasma frequency is 5.98 eV in the ab plane and 2.16 along c, with a root mean square of 5.04.", "The resistivity times λ is 14.7 × 10⁻¹⁶ Ω m² in the ab plane and 64.3 along c, with a harmonic mean of 19.8."]}, "run_times": {"this_property": ["r²SCAN single point with band energies, 2 runs (8 atoms, 256 k-points): 11 s (bands at 50 k-points) and 17 s (bands at 126 k-points) on 4 vCPUs (AMD EPYC).", "r²SCAN single point with band energies, 8 runs (8 atoms, 256 k-points): from 10 s (bands at 288 k-points) to 28 s (bands at 896 k-points) on 16 vCPUs (AMD EPYC), summing to 2.2 min.", "BoltzTraP2, band interpolation and Boltzmann transport, 5 runs (8 atoms, 5 bands): from 6 s (50 irreducible k-points) to 24 s (1,792 irreducible k-points) on 4 vCPUs (Intel Xeon), summing to 58 s.", "Together these used 40 vCPU-minutes."]}}